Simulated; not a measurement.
{"formula": "TeO3", "space_group": "R-3c", "property": "Bader charges", "method": {"name": "r²SCAN, with Bader's analysis of the density", "program": "our DFT code", "known_error": "In our tests on over 100 crystals, our DFT code's and VASP's mean charges of an element differed by 0.01 e in the median, and by about 0.3 e at most, in perchlorates, where our DFT code's match a calculation with all the electrons."}, "notes": ["A Bader charge is not an oxidation state: in a salt it's usually smaller, and in an alloy it also counts how the atoms share the space.", "Our own script averages the atoms' charges, and gives any maximum of the density on a bond between two like atoms of a non-metal or metalloid to those atoms.", "The values leave out spin–orbit coupling.", "The remaining notes are on the crystal's structure and ground state.", "The gap in r²SCAN is typically 20 to 30% too narrow, by our tests."], "structure": {"cell": {"a": 4.945, "c": 13.079}, "sites": [["Te", "6b", 0, 0, 0], ["O", "18e", 0.3644, 0, 0.25]], "relaxed_in": "r²SCAN", "starting_structure": "a measured one from the Crystallography Open Database"}, "values": {"mean_charges_e": {"Te": 3.56, "O": -1.19}, "mean_basin_volumes_Å3": {"Te": 8.3, "O": 12.6}}, "ground_state": {"method": "r²SCAN", "program": "our DFT code", "energy_above_hull_meV_per_atom": 0, "magnetic_order": "none"}, "run_times": {"this_property": ["Our DFT code, r²SCAN single point with Bader charges (8 atoms, 432 k-points): 16 s on 4 vCPUs (Intel Xeon)."]}}